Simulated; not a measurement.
{"material": "amorphous Zn₇₄Sn₁₄Mg₁₂ oxide", "family": "amorphous oxide semiconductors", "design": {"base": "Zn", "second": "Mg", "second_percent": 12, "third": "Sn", "third_percent": 14, "fourth": null, "fourth_percent": 0}, "nominal_atomic_percent": {"Mg": 5.61, "O": 53.27, "Sn": 6.54, "Zn": 34.58}, "method": "The learned potential PET-MAD-S 1.6 cooled 6 melts of about 99 atoms (starting temperature 2200 to 2800 K) at 49 to 160 K/ps, with its pressure corrected to DFT's, to 45% of their starting temperature, and then to 300 K in a few ps. r²SCAN+rVV10 then relaxed each glass's atoms and volume at 0 K. Springs kept the hot anions from pairing. So fast a quench leaves more disorder than a real glass has, and the composition may really crystallise or unmix. VASP then calculated the cells in r²SCAN+rVV10 at one k-point, without spin. A cell counts as relaxed if no force is over 0.15 eV/Å. A learned potential proposes how the ions follow a strain or a field, and directions in which it slides are pinned. That can leave one cell's modulus a fifth too high. The moduli are Voigt's averages, an upper bound. Neighbours are counted within 1.32 times the cation's usual distance to its three nearest anions, and their means are over the cations. The mean bond length averages each kind of bond's median. The formation energy is from the elements' crystals and molecules, whose runs had their own cutoff and k-meshes, with no correction. The electrons' responses are plain r²SCAN's. ε∞ is from our DFT code, by perturbation theory on a 3×3×3 mesh, with the cells as VASP had relaxed them. The ions' part of κ is VASP's, with Born charges from a finite field at one k-point. The spectrum is VASP's, of independent electrons on a 3×3×3 mesh, with the empty bands raised by HSE06's shift. Tauc's line is fitted where α is 30,000 to 200,000 per cm, and no gap is given where it ends well below the cells' lowest transitions. The index is at 633 nm, from our DFT code's ε∞, with that spectrum's dispersion.", "check_against_measurements": {"summary": "Against measurements on dense films and bulk glasses of oxides and oxynitrides, this method's mean error, and its root-mean-square error in a change, were: density 1% low and 5% (45 cases); Young's modulus 18% low and 21% (29 cases); index 1% high and 3% (34 cases); dielectric constant κ 3% low and 37% (76 cases); Tauc gap 13% low and 23% (31 cases, and 1 with no value). Over amorphous materials of all sorts, they were 1% high and 2% for 50 bond lengths, and 1% high and 13% for 53 coordination numbers. No formation energy or thermal conductivity was compared. Those cases had ε∞ from VASP's finite field at one k-point, so the index and κ with our DFT code's ε∞ haven't been compared with measurements.", "properties": {"density": {"bar": "met", "least_change_taken_as_resolved": "12%"}, "Young's modulus": {"bar": "missed, with an error in a change of 21% (23% among films), against a bar of 11% and 64% for predicting no change", "least_change_taken_as_resolved": "26%"}, "refractive index": {"bar": "missed, with an error in a change of 4.1% among films, against a bar of 3.5% and 19% for predicting no change", "least_change_taken_as_resolved": "7%"}, "dielectric constant κ": {"bar": "missed, with an error in a change of 37% (45% among films), against a bar of 15% and 90% for predicting no change", "least_change_taken_as_resolved": "57%"}, "mean bond length": {"bar": "missed, with an error in a change of 2.7% among films, against a bar of 2% and 22% for predicting no change", "least_change_taken_as_resolved": "4%"}, "mean coordination number": {"bar": "missed, with an error in a change of 13% (15% among films), against a bar of 10% and 69% for predicting no change", "least_change_taken_as_resolved": "17%"}}}, "density_g_per_cm3": {"mean": 5.562, "standard_error": 0.05, "cells": 6}, "youngs_modulus_gpa": {"mean": 107.118, "standard_error": 4.35, "cells": 6}, "refractive_index": {"mean": 2.092, "standard_error": 0.004, "cells": 4}, "static_dielectric_constant": {"mean": 13.082, "standard_error": 0.146, "cells": 4}, "mean_coordination": {"mean": 4.48, "standard_error": 0.041, "cells": 6}, "mean_bond_length_angstrom": {"mean": 2.004, "standard_error": 0.004, "cells": 6}, "formation_energy_ev_per_atom": {"mean": -1.738, "standard_error": 0.007, "cells": 6}, "reuss_lower_bound_on_youngs_modulus_gpa": 100.569, "neighbours": {"Mg": {"O": {"number": 4.818, "median_distance_angstrom": 2.018}}, "O": {"Mg": {"number": 0.503, "median_distance_angstrom": 2.018}, "Sn": {"number": 0.684, "median_distance_angstrom": 2.056}, "Zn": {"number": 2.741, "median_distance_angstrom": 1.988}}, "Sn": {"O": {"number": 5.538, "median_distance_angstrom": 2.056}}, "Zn": {"O": {"number": 4.224, "median_distance_angstrom": 1.988}}}, "notes_on_the_results": {"remarks": ["2 of the 6 melts showed Bragg peaks at first, and ended amorphous only when cooled again, faster.", "HSE06's highest filled and lowest empty levels at Γ, which may be a defect's, lie 2.58, 2.56, 2.49, 2.42 eV apart in the cells. It puts the six levels on each side of the gap 1.25 eV further apart, on average, than r²SCAN does.", "No Tauc gap is given, since the fitted line ends below the cells' lowest transitions.", "The cells' own indices are 2.081, 2.090, 2.095, 2.100, and those cells' mean density is 5.611 g/cm³."]}, "run_times": ["r²SCAN response to a field in our DFT code, 4 runs (98 to 101 atoms): 25 to 33 s each on one H100."]}